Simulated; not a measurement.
{"formula": "LaCuO2", "space_group": "R-3m", "property": "dielectric response", "method": {"name": "r²SCAN perturbation theory, at 0 K", "program": "dft", "known_error": "In our tests against measurements, in r²SCAN, electronic permittivities under 5, in transition metals' compounds, were typically 10% off (4 crystals), and static ones under 20 were 4% off (85, mostly measured at room temperature)."}, "notes": ["Our six compounds of Cu had electronic permittivities 15 to 38% too high.", "The indices and the reflectance, at normal incidence, hold well below the gap and above the vibrations, and the polarisability is by Clausius and Mossotti's relation. A single permittivity is a mean over directions, and the single index and the reflectance follow from the mean electronic permittivity. The principal indices are listed lowest first, and the birefringence is their spread.", "Tensors have x along a and y in the plane of a and b, and a Born tensor is that of the atom at its site's listed position, with a row for each direction of the field.", "The listed frequencies are harmonic, at Γ and transverse, with each degenerate set given once. Stability away from Γ wasn't calculated.", "The remaining notes are on the crystal's structure and ground state.", "r²SCAN binds monovalent Cu in oxides too weakly against divalent Cu and the metal, by about 0.1 eV for each Cu atom in our test against measurement. So it makes Cu₂O unstable against CuO and Cu, though the real one is stable.", "r²SCAN puts Cu's and Ag's filled d levels too high, so such a compound's gap is typically 0.8 to 1.5 eV too narrow, and can close."], "structure": {"cell": {"a": 3.852, "c": 16.89}, "sites": [["La", "3a", 0, 0, 0], ["Cu", "3b", 0, 0, 0.5], ["O", "6c", 0, 0, 0.3937]], "relaxed_in": "r²SCAN", "starting_structure": "a measured one from the Crystallography Open Database"}, "values": {"static_permittivity": 12.3, "electronic_permittivity": 4.57, "ionic_permittivity": 7.7, "refractive_index": 2.14, "principal_refractive_indices": [2.045, 2.183, 2.183], "birefringence": 0.138, "reflectance_below_the_gap": 0.131, "electronic_polarisability_Å3_per_formula_unit": 9.39, "static_permittivity_tensor": [[14.2, 0, 0], [0, 14.2, 0], [0, 0, 8.3]], "electronic_permittivity_tensor": [[4.76, 0, 0], [0, 4.76, 0], [0, 0, 4.18]], "born_charges_e": [{"site": "La", "mean": 4.17, "tensor": [[4.59, 0, 0], [0, 4.59, 0], [0, 0, 3.32]]}, {"site": "Cu", "mean": 0.22, "tensor": [[-0.35, 0, 0], [0, -0.35, 0], [0, 0, 1.37]]}, {"site": "O", "mean": -2.2, "tensor": [[-2.12, 0, 0], [0, -2.12, 0], [0, 0, -2.35]]}], "infrared_active_frequencies_cm-1": [115, 194, 282, 617], "permittivity_that_each_adds": [2.68, 1.0, 3.65, 0.37], "other_optical_frequencies_cm-1": [302, 651], "highest_polar_longitudinal_frequency_cm-1": 700}, "measured": ["The measured highest Raman-active phonon that isn't an LO mode is 652 cm⁻¹, by Raman scattering, on a polycrystal (Garg and Rao, Crystals, 2018).", "A measured frequency includes anharmonicity, which a harmonic one leaves out, and a mode that the measurement doesn't see can lie higher.", "Measured: highest zone-centre phonon 652 cm⁻¹ (3-layer polytype, powder, Raman)."], "ground_state": {"method": "r²SCAN", "program": "dft", "energy_above_hull_meV_per_atom": 19, "magnetic_order": "none"}, "notes_on_the_results": {"notes": ["Of the 7.70 that the ions add to the mean permittivity, 3.65 comes from the vibration at 282 cm⁻¹ (kinetic energy 86% O), 2.68 from that at 115 cm⁻¹ (68% Cu and 32% La) and 1.00 from that at 194 cm⁻¹ (42% Cu, 41% La and 17% O). The polar vibrations' mean frequency, weighted by what each adds and taken over inverse squares, is 167 cm⁻¹.", "The lowest optical vibration's kinetic energy is 68% Cu and 32% La, and the highest one's 100% O.", "The structure's symmetry forbids piezoelectricity."]}, "run_times": {"this_property": ["r²SCAN DFPT Γ-point phonons, permittivity and Born charges with their ground state (4 atoms, 196 k-points, 256-point k-mesh for the field's response in a reduced basis): 4.0 min on 4 vCPUs (Intel Xeon)."]}}